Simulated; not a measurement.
{"film": "amorphous In–Zn oxide (In:Zn = 1:3)", "defect": "an added H₂ molecule", "series": "H₂ molecules in amorphous In–Zn oxide (In:Zn = 1:3), from site to site", "method": "Plane-wave PAW DFT in our DFT code, at the one k-point (¼, ¼, ¼) and at the film's own fixed lattice. r²SCAN found the structures, with the middle of a smooth cutoff at 330 eV in the searches and then at 540 eV. HSE06, DD-PBE0 and HISS are single points at those structures, at 510 eV. DD-PBE0 has 1/ε∞ = 0.252 of exact exchange, by the film's calculated ε∞, and HISS is a double range-separated hybrid. An even number of electrons was relaxed without spin, and then tested for a lower magnetic state in r²SCAN, but in the hybrids only at saddles with a narrow gap. \"HSE06, relaxed\" is no single point, but has each structure converged again in HSE06. At each charge DFT relaxed starting structures about the site, and for a full shell that stayed there a learned potential proposed more. The lowest form at the site was taken, which needn't be the lowest in the cell. Where hops were searched, it then settled, step by step, into any lower minimum that it reaches with its electrons kept, either over less than 0.2 eV or, if that minimum is no hop away, by a way no higher than its lowest hop. Values are for the settled form unless they say otherwise. Only intact H₂ was searched, and a split pair may lie lower. Its turning is treated as a harmonic vibration, which is crude in a wide void. A formation energy has the Fermi level at the conduction edge, counts O from ½O₂ and H from ½H₂ at rest, and has Kumagai and Oba's correction for a charge's images. A level (q/q′) is the Fermi level at which those charges tie. Levels are counted from the same method's conduction edge in the perfect cell, with its atoms at rest, so a negative one is in the gap and a positive one in the band. That edge is at Γ, from a 2×2×2 mesh. Electrons that spread over more than a quarter of the atoms are the band's, and give no value. Atoms' shares and charges, lengths and harmonic wavenumbers are r²SCAN's. A free energy adds the ideal gas and three modes for each atom that comes or goes, and no other change in the film's vibrations or edges. To see whether the glass itself had relaxed, each full shell's form was undone, with any missing O put back in the best of up to 25 holes. A form one hop away wasn't, and may include such a gain. It's the end of one of the lowest few hops, and others may end lower. In, Ga and Zn count as bonded to O within 2.65, 2.35 and 2.5 Å, and to H within 2.45, 2.2 and 2.25. A bond to O is broken or made if it passes that by 0.15 Å on both sides. Coordinates are in Å from the O, the vacant site, the H or the middle of two H.", "film's_making": "The film is modelled by 7 cubic, periodic and stoichiometric cells of 153 atoms, with no surface and no hydrogen of their own. A learned potential cooled each from a melt, at 30 K/ps from 1,900 to 700 K, at no pressure. Most compositions were cooled more slowly, but those like this one then tend to crystallise. 3 more of this film's cells were dropped for beginning to crystallise. r²SCAN relaxed the cells to zero pressure, though a cube keeps a shear stress of about 1 GPa, and aged them: it put a vacancy (neutral, and +2) or a proton at each O, or a hydride beside each metal atom, relaxed, undid that and relaxed again, and kept any form that was over 0.04 eV lower with no O–O or metal–metal bond. A wider search can still find lower ones. A sputtered or ALD film isn't made so, and its structure may differ.", "known_errors": "At 34 sites r²SCAN's search was repeated with twice the effort and another seed. Of their 60 forms, 49 kept their energy within 0.05 eV. Seven came out lower, by up to 0.4 eV (about 30% of r²SCAN's gap), and four higher, by up to 0.75. Forms in five compositions were relaxed again in cells eight times as large, in r²SCAN at the lower cutoff and with no new search. Some bare vacancies then gave their electrons to the band, and fell by 0.4 to 1.5 eV (30% of r²SCAN's gap or more), so the small cell can hold forms that a film wouldn't. They were all three neutral ones whose filled level lay within 0.3 eV of the conduction edge, three of 13 from there to 0.7, and seven of nine at +1 within 0.6, but none of 13 deeper forms. With electrons kept at the defect, 39 levels moved by 0.05 eV (root mean square; 4% of that gap), and 81 formation energies by 0.06, but 20 others, in which more than five atoms move over 0.5 Å, by 0.18 (15%). At the same structures, 16 r²SCAN levels differed in VASP by 0.04 eV, and 40 formation energies by 0.07 (root mean squares; 3 and 5% of the gap). From each method's conduction edge, 29 levels lay on average 0.57 eV higher in r²SCAN than in the RPA with G₀W₀'s edge, and 0.40 higher in HSE06 (19 and 14% of G₀W₀'s gap). DD-PBE0's and HISS's differed from the RPA's by 2 and 5% of it (root mean squares), though their gaps are 17% wider.", "lab_check": "We found no measured energy of H₂ in such a film, so that is unchecked. In crystalline ZnO, r²SCAN's harmonic H–H stretch was 1.4% under the one that measured lines imply.", "cell": {"atoms": "In18 Zn54 O81", "side_Å": 12.27, "film's_density_g/cm³": 6.03}, "site": "cell 2, site 117, an O that was chosen beside its cell's widest void", "cell's_gap_eV": {"r²SCAN": 0.87, "HSE06": 1.97, "DD-PBE0": 2.68, "HISS": 2.86, "HSE06, relaxed": 2.02}, "charges": [{"charge": "0", "starting_structures": "33, of which 9 went to another place or bonding", "hydrogen_is": "H₂", "hydrogen": [{"nearest_O_Å": 2.011, "its_metals": "Zn at 2.00 Å (3 O)", "other_H_Å": 0.76, "Bader_charge_e": 0.03}, {"nearest_O_Å": 2.127, "its_metals": "Zn at 1.93 Å (3 O), Zn at 2.22 Å (4 O)", "other_H_Å": 0.76, "Bader_charge_e": -0.04}], "from_the_chosen_site_Å": 2.63, "film's_change": {"furthest_move": "Zn by 1.26 Å", "move_over_0.5_Å": "3 Zn and 1 O", "bonds_broken": "3 Zn–O", "bonds_made": "1 In–O and 4 Zn–O"}, "atoms_within_3.5_Å_xyz": "H -0.07 -0.04 0.37; H 0.07 0.04 -0.37; Zn 1.01 -1.63 -0.16; O -1.01 0.54 2.06; Zn -0.60 2.04 -1.06; O -0.17 0.69 -2.38; O 0.98 2.34 0.01; Zn -2.50 0.27 0.71; O -2.28 -1.05 -0.86; O -0.17 -2.41 1.16; O 2.61 -0.66 0.11; Zn 0.30 1.99 1.83; O 0.39 -2.22 -1.87; Zn 2.68 1.40 0.30; O -2.38 1.97 -0.35; In -1.23 -1.10 -2.68; Zn -2.00 -2.57 0.33", "H's_wavenumbers_cm⁻¹": [4058, 1001, 790, 582, 495, 413], "formation_energy_eV": {"r²SCAN": 0.66, "HSE06": 0.83, "DD-PBE0": 0.82, "HISS": 0.78, "HSE06, relaxed": 0.83}, "to_add_for_a_free_energy_eV": {"for its H, against 0.05 bar of H₂": {"100 °C": 0.67}}}], "notes": ["At charge 0, the film doesn't go back once the defect is undone, but in r²SCAN stays 0.08 eV over where it began."], "note_on_the_runs": "A run of rough relaxations has up to four, with the time of all and the steps of the longest.", "run_times": ["rough r²SCAN relaxations of a search, in our DFT code, 12 runs (153 to 155 atoms): 42 to 601 s each on 8 vCPUs (AMD EPYC).", "relaxations with a learned potential, and not DFT (155 atoms): 6 s on one shared H100.", "r²SCAN relaxation and single point, in our DFT code, 2 runs (153 to 155 atoms): 193 to 251 s each on 8 vCPUs (AMD EPYC).", "single points in HSE06, DD-PBE0, HISS, with the search for lower states, in our DFT code, 2 runs (153 to 155 atoms): 33 to 39 s each on one H200.", "HSE06 relaxation and single point, in our DFT code, 2 runs (153 to 155 atoms): 19 to 20 s each on one H200.", "r²SCAN force constants by finite differences, in our DFT code (155 atoms): 486 s on 8 vCPUs (AMD EPYC).", "the molecule H₂ in each method, in our DFT code (2 atoms): 55 s on one H200.", "r²SCAN relaxation and single point, in our DFT code (153 atoms): 11 s on one H200.", "single points in r²SCAN, HSE06, DD-PBE0, HISS, with the search for lower states, in our DFT code (153 atoms): 89 s on one H200.", "single points in HSE06, with the search for lower states, in our DFT code (153 atoms): 28 s on one H200."]}